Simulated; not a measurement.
{"material": "amorphous SiO₂/largely crystalline HfO₂ with an oxide layer of 75% Ba and 25% Tb", "family": "dipole layers between amorphous silica and largely crystalline hafnia", "design": {"dopant": "Tb", "codopant": "Ba", "share": 75}, "added_cations_1e14_per_cm2": {"Ba": 5.44, "Tb": 1.81}, "method": "Learned potentials made this structure. NEP89 quenched the two films, and PET-MAD relaxed them, and then, with every mass set to 25 u, melted the middle of the stack at 5000 K, held it at 3200 K for 4.5 ps, cooled it to 1400 K in 9 ps and then to 100 K, and relaxed it. r²SCAN in our DFT code at 500 eV (PAW, Γ point, dipole correction) then relaxed it for up to 12 steps, towards 0.12 eV/Å. Atoms tagged 0 stayed where the potentials put them, and those tagged 2 moved as one body. The undoped stacks' and crystalline oxides' values were calculated beforehand in our DFT code, with the same PAW files. A threshold shift is the vacuum step of a blank, which is the same stack with a layer of HfO₂, less this stack's. The learned potential is poor for open 4f shells, so it melted Y in place of Tb, and only the DFT relaxation tells the two apart. There Tb is trivalent, with its 4f electrons held in the core, so their levels are left out of the gap.", "check_against_measurements": "This method missed its check: for six elements, differences between mean shifts were 0.32 V off, where 0.25 was allowed and predicting no change gives 0.44. That supports a large change's direction, and not its size. The other quantities are unchecked. No measured shift was compared for Ba. No measured shift was compared for Tb.", "limits": "There is no silicon channel, gate metal or fixed charge, and the layer was put at the interface by hand. The potentials have no explicit long-range electrostatics. PET-MAD's energies favour large dipoles more than r²SCAN's do, so it probably exaggerates differences between layers. The slab's free faces can set its gap. The melt's height is fixed by an assumed volume for each oxide, which the added thickness mostly repeats.", "note": "This is one small glass. Its step scatters from glass to glass by 0.6 to 1.2 V, depending on the layer, so only the mean of many is a prediction. A state's shares are as our DFT code divides it among the atoms, and another division would give other shares.", "caution": "Some of these results are doubtful; see the notes after them.", "zero_of_the_shifts": "The blank only adds HfO₂ to HfO₂, which should shift nothing, yet its vacuum step lies 0.26 ± 0.05 V from that of the stack with no layer, for an unknown cause. So the zero of these shifts is unsure by about that much, and those from the blank were mostly more negative than the measured ones.", "threshold_shift_of_all_cells_V": {"mean": -1.059, "standard_error": 0.084, "cells": 127, "mean_from_the_stack_with_no_layer": -0.798}, "r2SCAN": {"vacuum_step_hafnia_less_silica_eV": -0.27, "slab_gap_eV": 4.133, "highest_filled_state_shares": {"O": 0.95, "Si": 0.0, "Hf": 0.05, "Ba": 0.0, "Tb": 0.0}, "lowest_empty_state_shares": {"O": 0.6, "Si": 0.04, "Hf": 0.24, "Ba": 0.1, "Tb": 0.02}, "threshold_shift_V": -1.39, "largest_force_left_eV_per_angstrom": 0.068, "dopants": {"Ba": {"effective_coordination_number": 5.4, "oxygen_bond_angstrom": 2.715, "share_of_its_oxygens_on_Si": 0.26, "share_of_its_oxygens_on_Hf": 0.79}, "Tb": {"effective_coordination_number": 4.76, "oxygen_bond_angstrom": 2.224, "share_of_its_oxygens_on_Si": 0.0, "share_of_its_oxygens_on_Hf": 1.0}}, "Si_O_Si_bridges": 44, "oxygens_on_one_Si": 9, "O_O_bonds": 0}, "structure_from_the_learned_potentials": {"cell_angstrom": [10.5, 10.5, 30.0], "elements": "O O O O O O Si O O O O Si O Si O O O O O O Si Si O O O Si O O Si Si O O Si O O O Si Si O O O Si O Si O Si O O O O O Si Si Si O O Si Si O Si O Si O Si O O O Si O O O Si O Hf Hf O O Hf O Hf Hf O O Hf O O Hf O O O O O Hf Hf Hf O O O O O O Hf O Hf O O O Hf O Hf O Hf Hf Hf O O Hf O O O O O O Hf O O O O O O O O Hf O O O Hf Hf O O Hf Hf O O Ba O O Tb O O O O O Tb O Ba Ba Ba Ba O Ba", "tags": "01110010100100101010101110010100001011001011010001100111001001001101110112221122112222222111111122212222122211122111112121111222112112212122211111111111111111111", "positions_angstrom": [[5.513, 0.102, 5.783], [0.141, 3.096, 9.234], [9.657, 0.636, 10.035], [6.411, 7.105, 10.641], [1.048, 9.253, 6.546], [4.401, 6.578, 8.671], [4.437, 3.214, 10.058], [0.268, 1.223, 5.742], [5.612, 0.94, 12.88], [9.171, 1.807, 7.728], [7.974, 6.078, 5.614], [2.72, 1.869, 12.032], [6.774, 4.021, 6.592], [9.333, 6.546, 8.355], [6.044, 2.692, 10.806], [2.059, 8.61, 8.86], [10.362, 0.118, 12.581], [5.366, 3.629, 8.673], [9.217, 6.403, 9.93], [2.837, 3.448, 9.233], [5.246, 7.611, 9.645], [8.251, 4.642, 6.392], [4.233, 4.521, 11.095], [4.745, 2.401, 15.03], [2.889, 3.196, 12.962], [6.03, 10.327, 8.797], [4.247, 4.987, 6.629], [6.224, 0.1, 10.359], [10.263, 1.562, 8.88], [2.434, 8.298, 10.38], [8.074, 7.434, 7.8], [4.642, 2.486, 6.374], [9.298, 1.867, 6.108], [9.106, 3.44, 5.67], [7.11, 2.764, 14.08], [2.879, 0.58, 6.282], [6.394, 1.267, 11.489], [1.146, 6.02, 11.824], [4.71, 0.629, 8.256], [7.489, 8.835, 5.687], [0.621, 1.766, 16.248], [4.408, 0.924, 6.666], [1.447, 9.075, 14.156], [6.031, 1.606, 14.35], [7.22, 0.104, 7.743], [3.589, 4.6, 12.572], [5.75, 8.758, 8.56], [9.016, 5.047, 7.781], [2.831, 7.26, 6.726], [1.402, 2.082, 11.118], [1.831, 9.347, 11.426], [1.318, 0.357, 6.662], [1.547, 7.996, 7.452], [1.476, 3.384, 10.123], [8.608, 9.027, 11.495], [10.333, 6.637, 12.507], [7.268, 7.373, 6.367], [4.265, 6.544, 7.049], [7.999, 1.175, 11.832], [5.257, 3.793, 7.061], [1.049, 0.831, 8.199], [4.613, 4.033, 15.202], [5.643, 7.14, 6.407], [7.098, 10.354, 6.131], [3.88, 1.826, 10.904], [4.057, 8.229, 10.642], [0.276, 7.023, 7.735], [1.336, 9.967, 12.85], [2.52, 5.82, 12.791], [0.979, 4.579, 11.093], [8.124, 0.929, 5.47], [9.15, 0.042, 11.492], [2.03, 10.13, 20.82], [0.461, 2.088, 24.1], [0.462, 7.343, 24.098], [5.714, 3.241, 24.521], [1.728, 6.895, 10.612], [7.572, 0.59, 20.336], [9.215, 8.492, 24.523], [9.212, 9.928, 22.994], [9.755, 0.979, 17.382], [9.265, 10.031, 20.913], [2.206, 8.49, 24.524], [7.461, 7.344, 24.103], [7.461, 0.838, 22.513], [3.961, 0.838, 22.511], [2.212, 4.677, 23.001], [5.712, 8.492, 24.53], [9.212, 6.05, 24.471], [9.232, 1.59, 19.408], [5.707, 10.212, 20.867], [2.482, 0.659, 13.072], [6.859, 9.676, 16.841], [2.768, 6.321, 16.743], [4.129, 5.988, 20.312], [0.973, 5.83, 16.083], [7.465, 3.565, 22.706], [3.962, 6.09, 22.516], [0.465, 6.081, 22.518], [10.248, 4.122, 18.334], [0.463, 3.555, 22.709], [3.961, 7.34, 24.102], [5.709, 0.8, 24.468], [2.21, 9.925, 22.993], [8.805, 10.013, 16.478], [0.462, 8.805, 22.7], [2.214, 6.048, 24.472], [5.713, 4.681, 22.997], [0.613, 10.42, 18.543], [5.046, 9.024, 19.408], [5.498, 4.729, 20.883], [5.711, 9.929, 22.999], [9.215, 4.679, 23.0], [8.235, 3.51, 18.879], [3.483, 7.941, 20.046], [9.162, 4.458, 20.739], [0.542, 4.653, 20.057], [4.857, 9.872, 17.663], [2.21, 3.237, 24.529], [6.972, 7.748, 16.582], [3.962, 3.563, 22.712], [1.353, 2.609, 20.1], [2.153, 8.127, 17.367], [0.509, 0.885, 20.395], [7.344, 6.946, 13.547], [9.21, 0.798, 24.467], [3.962, 8.812, 22.714], [0.461, 0.831, 22.515], [0.375, 6.591, 19.567], [6.768, 2.287, 19.656], [7.46, 6.091, 22.519], [8.985, 4.97, 15.009], [8.276, 6.993, 11.689], [9.212, 3.24, 24.526], [5.71, 6.05, 24.471], [2.487, 4.898, 20.785], [7.462, 2.094, 24.096], [5.906, 6.206, 17.31], [7.461, 8.812, 22.712], [2.21, 0.796, 24.465], [3.961, 2.09, 24.097], [7.408, 4.796, 13.982], [7.347, 5.182, 18.274], [4.415, 7.016, 15.895], [9.879, 7.555, 15.118], [3.238, 4.388, 15.882], [5.845, 7.232, 19.234], [1.444, 8.443, 19.363], [6.244, 0.275, 15.254], [7.227, 9.748, 18.852], [5.981, 4.7, 15.833], [4.8, 4.795, 13.672], [8.002, 4.957, 12.104], [10.46, 3.922, 16.184], [8.549, 2.599, 17.102], [5.016, 7.903, 13.518], [8.119, 3.816, 9.974], [2.622, 10.497, 16.133], [4.104, 2.364, 20.349], [4.001, 5.623, 18.271], [8.29, 7.059, 20.212]]}, "structure_after_r2SCAN": {"cell_angstrom": [10.5, 10.5, 30.0], "elements": "O O O O O O Si O O O O Si O Si O O O O O O Si Si O O O Si O O Si Si O O Si O O O Si Si O O O Si O Si O Si O O O O O Si Si Si O O Si Si O Si O Si O Si O O O Si O O O Si O Hf Hf O O Hf O Hf Hf O O Hf O O Hf O O O O O Hf Hf Hf O O O O O O Hf O Hf O O O Hf O Hf O Hf Hf Hf O O Hf O O O O O O Hf O O O O O O O O Hf O O O Hf Hf O O Hf Hf O O Ba O O Tb O O O O O Tb O Ba Ba Ba Ba O Ba", "tags": "01110010100100101010101110010100001011001011010001100111001001001101110112221122112222222111111122212222122211122111112121111222112112212122211111111111111111111", "positions_angstrom": [[5.513, 0.102, 5.783], [0.165, 3.089, 9.21], [9.671, 0.662, 10.052], [6.422, 7.165, 10.652], [1.048, 9.253, 6.546], [4.401, 6.578, 8.671], [4.446, 3.267, 10.046], [0.268, 1.223, 5.742], [5.631, 1.16, 12.881], [9.171, 1.807, 7.728], [7.974, 6.078, 5.614], [2.795, 1.931, 12.007], [6.774, 4.021, 6.592], [9.333, 6.546, 8.355], [6.079, 2.772, 10.779], [2.059, 8.61, 8.86], [10.412, 0.199, 12.596], [5.366, 3.629, 8.673], [9.239, 6.434, 9.922], [2.837, 3.448, 9.233], [5.246, 7.62, 9.645], [8.251, 4.642, 6.392], [4.235, 4.574, 11.082], [4.929, 2.697, 15.067], [3.016, 3.218, 12.972], [6.03, 10.327, 8.797], [4.247, 4.987, 6.629], [6.232, 0.151, 10.361], [10.263, 1.562, 8.88], [2.45, 8.318, 10.377], [8.074, 7.434, 7.8], [4.642, 2.486, 6.374], [9.298, 1.867, 6.108], [9.106, 3.44, 5.67], [7.251, 3.015, 13.98], [2.879, 0.58, 6.282], [6.414, 1.354, 11.463], [1.154, 6.048, 11.785], [4.71, 0.629, 8.256], [7.489, 8.835, 5.687], [1.035, 2.142, 16.047], [4.408, 0.924, 6.666], [1.549, 9.196, 14.156], [6.16, 1.898, 14.292], [7.22, 0.104, 7.743], [3.627, 4.668, 12.577], [5.75, 8.758, 8.56], [9.016, 5.047, 7.781], [2.831, 7.26, 6.726], [1.44, 2.162, 11.157], [1.8, 9.356, 11.403], [1.318, 0.357, 6.662], [1.547, 7.996, 7.452], [1.474, 3.423, 10.114], [8.615, 9.122, 11.538], [10.374, 6.77, 12.422], [7.268, 7.373, 6.367], [4.265, 6.544, 7.049], [8.017, 1.247, 11.834], [5.257, 3.793, 7.061], [1.049, 0.831, 8.199], [4.771, 4.346, 15.209], [5.643, 7.14, 6.407], [7.098, 10.354, 6.131], [3.924, 1.859, 10.856], [4.074, 8.291, 10.625], [0.276, 7.023, 7.735], [1.397, 10.036, 12.828], [2.45, 5.778, 12.797], [0.897, 4.626, 11.035], [8.124, 0.929, 5.47], [9.18, 0.121, 11.526], [2.526, 10.807, 20.639], [0.941, 2.777, 23.924], [0.942, 8.032, 23.922], [6.194, 3.93, 24.346], [1.834, 6.874, 10.591], [8.029, 1.195, 20.169], [9.695, 9.182, 24.347], [9.692, 10.617, 22.819], [10.148, 1.454, 17.202], [9.744, 10.676, 20.739], [2.687, 9.18, 24.349], [7.941, 8.033, 23.928], [7.941, 1.528, 22.338], [4.441, 1.528, 22.336], [2.692, 5.366, 22.826], [6.192, 9.181, 24.355], [9.692, 6.739, 24.296], [9.691, 2.173, 19.21], [6.159, 10.879, 20.709], [2.587, 0.684, 12.996], [7.226, 10.114, 16.739], [3.064, 6.818, 16.635], [4.56, 6.608, 20.172], [1.304, 6.389, 15.89], [7.945, 4.254, 22.531], [4.442, 6.779, 22.341], [0.945, 6.771, 22.343], [10.735, 4.696, 18.122], [0.943, 4.245, 22.534], [4.441, 8.03, 23.927], [6.189, 1.49, 24.293], [2.691, 10.615, 22.817], [9.143, 10.491, 16.337], [0.942, 9.495, 22.524], [2.694, 6.738, 24.297], [6.193, 5.37, 22.822], [1.043, 10.958, 18.377], [5.48, 9.623, 19.317], [5.983, 5.4, 20.704], [6.191, 10.618, 22.823], [9.695, 5.368, 22.825], [8.723, 4.072, 18.66], [3.922, 8.551, 19.954], [9.612, 5.056, 20.525], [0.992, 5.222, 19.869], [5.236, 10.406, 17.573], [2.69, 3.927, 24.354], [7.296, 8.202, 16.415], [4.442, 4.253, 22.536], [1.816, 3.216, 19.881], [2.599, 8.623, 17.307], [0.973, 1.5, 20.211], [7.49, 7.104, 13.548], [9.691, 1.487, 24.291], [4.443, 9.501, 22.538], [0.941, 1.521, 22.339], [0.782, 7.16, 19.384], [7.244, 2.878, 19.445], [7.941, 6.78, 22.343], [9.322, 5.229, 14.886], [8.348, 7.075, 11.674], [9.692, 3.929, 24.351], [6.19, 6.739, 24.295], [2.925, 5.522, 20.63], [7.942, 2.784, 23.92], [6.225, 6.678, 17.193], [7.941, 9.502, 22.536], [2.69, 1.485, 24.29], [4.441, 2.78, 23.922], [7.65, 5.017, 14.048], [7.76, 5.712, 18.032], [4.701, 7.391, 15.699], [9.962, 7.888, 15.037], [3.427, 4.704, 15.966], [6.226, 7.794, 19.041], [1.869, 9.028, 19.286], [6.498, 0.582, 15.152], [7.641, 10.266, 18.739], [6.171, 5.039, 15.755], [4.818, 4.991, 13.645], [8.083, 5.091, 12.112], [11.003, 4.351, 15.978], [9.048, 3.134, 16.9], [5.254, 8.235, 13.381], [8.216, 3.852, 10.074], [2.949, 10.863, 15.987], [4.563, 3.017, 20.157], [4.375, 6.148, 18.142], [8.704, 7.612, 19.995]]}, "notes_on_the_results": {"known_limit": "Where our DFT code holds a lanthanide's 4f shell in the core, it uses pslibrary's PAW files with an added f projector. That projector was set by agreement with VASP, so a repeat in VASP isn't wholly independent. "}, "run_times": ["melt and quench of 2 cells with the learned potential PET-MAD, 64 runs (161 atoms): 2,252 to 5,806 s each on 4 vCPUs (AMD EPYC, Intel Xeon).", "r²SCAN relaxation in our DFT code, 127 runs (161 atoms): 147 to 1,047 s each on 16 vCPUs (AMD EPYC, Intel Xeon).", "HSE06 single point in our DFT code, 4 runs (161 atoms): 501 to 868 s each on 16 vCPUs (AMD EPYC, Intel Xeon)."]}